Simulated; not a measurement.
{"formula": "GeSe", "space_group": "Pnma", "property": "relaxed structure and ground state", "method": {"name": "r²SCAN+D4", "program": "dft", "in_general": "The crystal is relaxed with density functional theory in a plane-wave PAW code, using r²SCAN+D4, with spin. That is r²SCAN, a meta-GGA functional, with the D4 correction for dispersion forces. DFT starts from a learned potential's guess (PET-MAD or PET-OMat) where that lies near the starting structure, and from the starting structure too where the guess goes far. A few collinear magnetic orders are tried wherever a moment survives, and the relaxation keeps the starting symmetry unless such an order lowers it. All this is at 0 K, for perfectly ordered crystals, without zero-point energy, spin–orbit coupling or a Hubbard U. D4 adds an attraction between pairs of atoms, whose strength goes by their elements, their numbers of neighbours and their estimated charges, and a term for triples. For many elements the pairs' strength can change abruptly with the number of neighbours, which put steps of up to 40 meV per atom in the energies of their measured crystals as we scaled the cells. Such steps turned up with Be, Na, Mg, K, Ca, Cr, Mn, Fe, Co, Ni, Rb, Sr, Tc, Ru, Pd, In, Sn, Cs, Ba, Eu, Re, Os, Tl and Pb, though seldom with some of them. Smaller ones, of up to about 7 meV per atom, also turned up with some of the other elements, most often Mo and W."}, "structure": {"cell": {"a": 11.009, "b": 3.79, "c": 4.593}, "sites": [["Ge", "4c", 0.1252, 0.25, 0.1185], ["Se", "4c", 0.3512, 0.25, 0.988]], "relaxed_in": "r²SCAN+D4", "starting_structure": "a measured one from the Crystallography Open Database", "before_relaxation": {"space_group": "Pnma", "cell": {"a": 10.79, "b": 3.82, "c": 4.38}, "sites": [["Ge", "4c", 0.121, 0.25, 0.106], ["Se", "4c", 0.352, 0.25, 0.997]]}}, "values": {"volume_Å3_per_atom": 23.95, "density_g_per_cm3": 5.25, "formation_energy_eV_per_atom": -0.22, "band_gap_eV": 1.08, "least_direct_gap_eV": 1.08, "magnetic_order": "none"}, "measured": ["Measured at an unlisted temperature: a = 10.790 Å, b = 3.820 Å and c = 4.380 Å (Okazaki, Journal of the Physical Society of Japan 13, 1151, 1958; COD 1528768). The relaxed volume is 6.2% larger. In the measured cell, the relaxed fractional coordinates put every atom within 0.08 Å of its measured place."], "notes_on_the_results": {"notes": ["Relaxed GeSe: space group Pnma, 8 atoms in the primitive cell, 23.95 Å³ per atom, 5.25 g/cm³", "Neighbours: Ge has 3 Se at 2.56 Å [GeSe₃ trigonal pyramid]. Se has 3 Ge at 2.56 Å. The shortest Ge–Ge distance is 3.52 Å.", "The strongest bonds, judged by their lengths, form layers, and the shortest contact between those is Ge–Se at 3.52 Å.", "Formation energy: −0.220 eV per atom, from Ge (space group Fd-3m) and trigonal Se (space group P3_121).", "Magnetism: no moments survive from a start with parallel spins.", "Band gap (r²SCAN+D4): 1.08 eV, direct, at Γ."]}, "run_times": {"this_calculation": ["r²SCAN+D4 single point (8 atoms, 50 k-points, spin-polarised): 28 s on 4 vCPUs (Intel Xeon).", "r²SCAN+D4 relaxation (8 atoms, 50 k-points, 10 steps): 90 s on 4 vCPUs (Intel Xeon).", "r²SCAN+D4 relaxation (8 atoms, 210 k-points, 8 steps): 28 s on 16 vCPUs (AMD EPYC).", "r²SCAN+D4 single point with band energies, 2 runs (8 atoms, 60 k-points): 11 s (bands at 26 k-points) and 36 s (bands at 90 k-points) on 4 vCPUs (Intel Xeon).", "Together these used 18 vCPU-minutes."]}}